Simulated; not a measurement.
{"title": "The residual resistivity of Al (fcc) with Ge on sites of Al, 5.8 for each 100 of all its sites", "composition, at.%": {"Al": 94.2, "Ge": 5.8}, "the perfect crystal": "Al (fcc), Fm-3m (225)", "series": ["The residual resistivity of Al (fcc) with Ge on sites of Al", "The residual resistivity of Al (fcc) with defects, about 6 for each 100 of all the crystal's sites", "The residual resistivity of metals with Ge on sites of the host, about 6 for each 100 of all the crystal's sites"], "method": "The Kubo–Greenwood formula, summed by our own script on the levels and velocities of plane-wave PAW DFT in VASP 6.6.1, in r²SCAN, PBEsol and LDA, all on structures that PBEsol relaxed at 400 eV on 2×2×2 k-points. Each method has one self-consistent run on each cell, on 8 other inequivalent k-points, at 400 eV, with a Gaussian smearing of 0.1 eV and the PBE PAW datasets Al and Ge. The runs have no spin, and no moments were tried. A periodic cell conducts perfectly by itself, so each one's conductivity, as a mean over directions, was summed with an added scattering rate η of 0.1 to 0.5 eV (a Lorentzian's half width), and fitted to 1/(ρ + aη) + cη. The result is the cells' mean ρ, and the extrapolation is our own. The atoms are at rest, so it leaves out phonons, as well as grain boundaries, surfaces, spin–orbit coupling and localisation beyond the cell.", "structures found by": "Three supercells of different shapes each had 208 Al sites. In each, 12 random Al atoms were replaced by Ge. Each cell was shaken and relaxed on the learned potential PET-MAD, and PBEsol then relaxed its atoms and its cell. The disorder is frozen in, and wasn't annealed. We didn't calculate whether the crystal would hold so much, or would hold it in this form, so a real film may instead have other defects, clusters or a second phase.", "our tests": "We compared about 680 of our results with about 3 defects for each 100 sites, in PBEsol, with the dilute limit by another method and program, which they needn't match exactly. In hosts with ample carriers, about 530 defects with no spin gave a median of 0.99 times that limit, with four fifths between 0.78 and 1.22 times, and all between 0.3 and 2.5. Another 70 weak scatterers, whose limit is under 5 µΩ·cm, gave 0.8 to 2.3 times, and 34 that were run with spin 0.2 to 1.9. In semimetals and other hosts with few carriers, 46 gave 0.1 to 3.3 times. That leaves out the cases that we call unresolved and ten whose guests lay in another place, and no larger amount was compared. The functionals share these errors, so their spread is no bound on them.", "lab check": "This method narrowly passed its lab check on crystals. r²SCAN (or PBEsol, for three with moments) was off by a factor of 1.32 on average, where our limit for passing is 1.35, against the measured residual resistivities of 21 crystals with 2 to 26% of vacancies or solutes. It gave 0.6 to 1.3 times the measured value, but 3.5 times for one nitride whose perfect crystal is unstable. It put in the right order all ten pairs that differ only in amount, and whose measured values differ by over 20%. None had interstitials or exchanged atoms, and none was of NiAl, TiN, Ru, Mo, Rh or Ir.", "results": {"r²SCAN": {"the residual resistivity, in µΩ·cm": 4.2, "the same from each cell alone, µΩ·cm": [5.3, 3.5, 3.8], "the same from η of 0.2 to 0.6 eV, µΩ·cm": 4.6, "the same for the perfect crystal, which should give zero, µΩ·cm": 0.0, "states at the Fermi level, per eV and atom": 0.38, "the perfect crystal's states there": 0.41}, "PBEsol": {"the residual resistivity, in µΩ·cm": 3.7, "the same from each cell alone, µΩ·cm": [4.5, 3.2, 3.5], "the same from η of 0.2 to 0.6 eV, µΩ·cm": 4.0, "the same for the perfect crystal, which should give zero, µΩ·cm": 0.1, "states at the Fermi level, per eV and atom": 0.41, "the perfect crystal's states there": 0.43}, "LDA": {"the residual resistivity, in µΩ·cm": 3.7, "the same from each cell alone, µΩ·cm": [4.3, 3.1, 3.5], "the same from η of 0.2 to 0.6 eV, µΩ·cm": 3.9, "the same for the perfect crystal, which should give zero, µΩ·cm": 0.1, "states at the Fermi level, per eV and atom": 0.41, "the perfect crystal's states there": 0.42}}, "the methods' range, as % of their mean": 13, "the resistivity over the number of defects for each 100 of all the sites, µΩ·cm": {"r²SCAN": 0.73, "PBEsol": 0.64, "LDA": 0.64}, "each element's rough share of the states at the Fermi level within the atoms' spheres, in r²SCAN, %": {"Al": 87, "Ge": 13}, "the relaxed cells, in PBEsol": {"density, g/cm³": 3.02, "the perfect crystal's density, g/cm³": 2.76, "swelling over the perfect crystal with as many sites, % by volume (unsure by 0.5 points or more)": 0.6, "the largest principal strain of any cell against the perfect crystal, at equal volumes, % (unsure by up to 2 points)": 1.3, "rms move of the atoms from their sites, Å": 0.02, "shortest and typical distance from an atom of the first element to the nearest of the second, Å": {"Ge–Ge": [3.0, 3.65], "Ge–Al": [2.77, 2.81], "Al–Al": [2.8, 2.83]}}, "the first cell": {"vectors, Å": [[3.953, -10.002, 10.057], [4.09, -8.105, -12.226], [14.005, 6.011, -0.058]], "atoms, Å": [["Al", 18.08, -4.1, -10.27], ["Al", 18.08, -6.1, -8.26], ["Al", 18.07, -8.09, -6.24], ["Al", 16.07, -12.1, -4.2], ["Al", 18.07, -10.08, -4.23], ["Al", 20.06, -8.08, -4.23], ["Al", 16.03, -14.12, -2.19], ["Al", 20.05, -10.08, -2.21], ["Al", 12.08, -6.1, -10.24], ["Al", 14.08, -4.1, -10.23], ["Al", 16.09, -2.08, -10.23], ["Al", 10.06, -10.09, -8.24], ["Al", 12.08, -8.11, -8.25], ["Al", 14.07, -6.1, -8.23], ["Al", 16.07, -4.09, -8.23], ["Al", 10.06, -12.1, -6.21], ["Al", 12.07, -10.11, -6.22], ["Al", 14.06, -8.1, -6.21], ["Al", 16.06, -6.09, -6.22], ["Al", 18.05, -4.09, -6.23], ["Al", 10.05, -14.11, -4.19], ["Al", 12.04, -12.09, -4.18], ["Al", 14.06, -10.07, -4.17], ["Al", 16.06, -8.07, -4.18], ["Al", 18.04, -6.09, -4.2], ["Al", 10.02, -16.11, -2.18], ["Al", 12.03, -14.11, -2.19], ["Al", 14.07, -12.09, -2.2], ["Al", 16.04, -10.07, -2.19], ["Al", 18.05, -8.08, -2.19], ["Al", 16.03, -12.07, -0.17], ["Al", 18.04, -10.07, -0.16], ["Al", 20.03, -8.06, -0.16], ["Al", 6.07, -8.1, -10.21], ["Al", 8.07, -6.09, -10.23], ["Al", 10.06, -4.06, -10.2], ["Al", 6.07, -10.11, -8.19], ["Al", 8.05, -8.08, -8.22], ["Al", 10.08, -6.08, -8.22], ["Al", 12.08, -4.09, -8.21], ["Al", 14.07, -2.07, -8.21], ["Al", 16.07, -0.06, -8.19], ["Al", 6.06, -12.12, -6.2], ["Al", 8.06, -10.1, -6.19], ["Al", 12.07, -6.07, -6.18], ["Al", 14.06, -4.08, -6.19], ["Al", 16.06, -2.08, -6.2], ["Al", 8.05, -12.1, -4.18], ["Al", 10.03, -10.09, -4.16], ["Al", 12.06, -8.06, -4.17], ["Al", 14.05, -6.06, -4.17], ["Al", 16.06, -4.05, -4.17], ["Al", 8.03, -14.09, -2.15], ["Al", 10.01, -12.08, -2.18], ["Al", 12.03, -10.05, -2.18], ["Al", 14.03, -8.06, -2.16], ["Al", 16.04, -6.04, -2.16], ["Al", 18.03, -4.06, -2.15], ["Al", 8.02, -16.09, -0.13], ["Al", 10.0, -14.1, -0.15], ["Al", 14.03, -10.05, -0.15], ["Al", 18.04, -6.04, -0.14], ["Al", 16.04, -10.04, 1.89], ["Al", 18.04, -8.03, 1.89], ["Al", 4.06, -8.1, -8.18], ["Al", 6.03, -6.1, -8.17], ["Al", 6.06, -8.07, -6.17], ["Al", 8.03, -6.08, -6.13], ["Al", 10.07, -4.08, -6.14], ["Al", 12.09, -2.05, -6.15], ["Al", 14.06, -0.05, -6.17], ["Al", 8.03, -8.06, -4.12], ["Al", 10.04, -6.05, -4.13], ["Al", 12.05, -4.06, -4.15], ["Al", 14.04, -2.06, -4.14], ["Al", 6.04, -12.09, -2.12], ["Al", 8.03, -10.07, -2.12], ["Al", 10.03, -8.05, -2.14], ["Al", 12.03, -6.05, -2.13], ["Al", 14.03, -4.05, -2.13], ["Al", 16.03, -2.07, -2.13], ["Al", 8.04, -12.07, -0.11], ["Al", 10.0, -10.04, -0.12], ["Al", 12.03, -8.06, -0.12], ["Al", 14.01, -6.04, -0.11], ["Al", 16.02, -4.04, -0.12], ["Al", 8.02, -14.07, 1.91], ["Al", 10.01, -12.06, 1.9], ["Al", 12.01, -10.06, 1.91], ["Al", 14.0, -8.05, 1.92], ["Al", 16.01, -6.02, 1.91], ["Al", 18.01, -4.04, 1.9], ["Al", 14.01, -10.02, 3.94], ["Al", 16.01, -8.03, 3.9], ["Al", 18.0, -6.02, 3.91], ["Al", 4.05, -6.08, -6.14], ["Al", 6.02, -4.06, -6.11], ["Al", 8.05, -2.05, -6.12], ["Al", 4.04, -8.07, -4.12], ["Al", 6.02, -6.07, -4.11], ["Al", 8.03, -4.06, -4.13], ["Al", 10.05, -2.04, -4.14], ["Al", 12.05, -0.03, -4.13], ["Al", 14.02, 1.99, -4.13], ["Al", 6.03, -8.05, -2.09], ["Al", 8.02, -6.03, -2.1], ["Al", 10.03, -4.05, -2.11], ["Al", 12.02, -2.04, -2.11], ["Al", 14.0, -0.03, -2.11], ["Al", 6.03, -10.06, -0.1], ["Al", 8.02, -8.04, -0.09], ["Al", 10.02, -6.04, -0.09], ["Al", 12.01, -4.04, -0.09], ["Al", 14.0, -2.05, -0.09], ["Al", 6.02, -12.05, 1.93], ["Al", 8.01, -10.04, 1.93], ["Al", 10.01, -8.04, 1.92], ["Al", 12.01, -6.05, 1.92], ["Al", 14.0, -4.03, 1.93], ["Al", 16.0, -2.04, 1.92], ["Al", 8.0, -12.03, 3.94], ["Al", 9.99, -10.03, 3.94], ["Al", 11.99, -8.04, 3.93], ["Al", 13.99, -6.03, 3.94], ["Al", 15.99, -4.01, 3.94], ["Al", 13.99, -8.02, 5.95], ["Al", 15.99, -6.01, 5.95], ["Al", 17.98, -4.01, 5.94], ["Al", 6.01, -14.03, 3.94], ["Al", 4.04, -4.02, -4.09], ["Al", 6.02, -2.03, -4.11], ["Al", 8.04, -0.02, -4.12], ["Al", 4.04, -6.04, -2.07], ["Al", 6.02, -4.04, -2.09], ["Al", 10.05, -0.01, -2.1], ["Al", 12.03, 1.99, -2.09], ["Al", 14.02, 3.99, -2.1], ["Al", 4.02, -8.06, -0.06], ["Al", 6.0, -6.04, -0.07], ["Al", 8.01, -4.04, -0.06], ["Al", 10.03, -2.01, -0.07], ["Al", 12.02, -0.01, -0.07], ["Al", 14.0, 2.0, -0.07], ["Al", 6.0, -8.04, 1.94], ["Al", 8.0, -6.05, 1.92], ["Al", 10.02, -4.03, 1.94], ["Al", 12.01, -2.02, 1.94], ["Al", 13.99, -0.01, 1.94], ["Al", 6.0, -10.03, 3.97], ["Al", 7.99, -8.02, 3.96], ["Al", 10.0, -6.02, 3.95], ["Al", 11.99, -4.02, 3.95], ["Al", 13.99, -2.0, 3.95], ["Al", 15.99, 0.0, 3.94], ["Al", 5.99, -12.03, 5.98], ["Al", 7.98, -10.02, 5.98], ["Al", 9.98, -8.01, 5.97], ["Al", 12.0, -6.04, 5.97], ["Al", 13.97, -4.0, 5.98], ["Al", 15.98, -1.99, 5.96], ["Al", 11.98, -8.02, 7.99], ["Al", 13.97, -6.02, 7.98], ["Al", 15.98, -4.0, 7.97], ["Al", 2.02, -4.0, -2.06], ["Al", 4.03, -2.02, -2.06], ["Al", 6.01, 0.0, -2.06], ["Al", 4.01, -4.01, -0.05], ["Al", 6.0, -2.01, -0.04], ["Al", 8.01, 0.0, -0.05], ["Al", 10.02, 2.0, -0.05], ["Al", 12.02, 4.0, -0.06], ["Al", 4.0, -6.03, 1.98], ["Al", 5.97, -4.02, 1.95], ["Al", 8.0, -1.99, 1.93], ["Al", 10.0, 0.0, 1.96], ["Al", 12.0, 2.0, 1.97], ["Al", 3.99, -8.03, 3.99], ["Al", 5.97, -6.04, 3.98], ["Al", 9.99, -2.01, 3.97], ["Al", 11.99, 0.0, 3.98], ["Al", 5.98, -8.02, 6.0], ["Al", 7.97, -6.01, 6.0], ["Al", 11.99, -1.97, 6.0], ["Al", 5.96, -10.02, 8.01], ["Al", 7.96, -8.02, 8.01], ["Al", 9.97, -6.03, 8.03], ["Al", 2.0, -2.01, -0.02], ["Al", 3.99, -0.01, -0.02], ["Al", 6.0, 2.0, -0.01], ["Al", 1.99, -4.0, 2.0], ["Al", 3.99, -2.0, 1.99], ["Al", 5.99, 0.01, 1.99], ["Al", 3.99, -4.0, 4.0], ["Al", 3.98, -6.0, 6.02], ["Al", 3.96, -8.0, 8.03], ["Al", 17.95, -3.99, 9.99], ["Ge", 18.05, -12.1, -2.2], ["Ge", 10.06, -8.07, -6.19], ["Ge", 11.99, -12.03, -0.24], ["Ge", 16.03, -8.04, -0.13], ["Ge", 14.1, -12.01, 1.93], ["Ge", 8.02, -4.14, -8.13], ["Ge", 6.03, -10.09, -4.14], ["Ge", 16.05, -0.04, -4.12], ["Ge", 16.01, -0.03, -0.12], ["Ge", 8.02, -2.02, -2.1], ["Ge", 7.93, -4.03, 3.92], ["Ge", 10.02, -3.99, 6.06]]}, "run_times": ["relaxations with the learned potential PET-MAD, and not DFT, 4 runs (208 atoms): 38 to 49 s each on 4 vCPUs (AMD EPYC).", "PBEsol relaxation, in VASP, 4 runs (208 atoms): 243 to 925 s each on 32 vCPUs (AMD EPYC).", "r²SCAN single point with optical matrix elements, in VASP, 6 runs (208 atoms): 614 to 3,431 s each on 32 vCPUs (AMD EPYC).", "PBEsol single point with optical matrix elements, in VASP, 6 runs (208 atoms): 307 to 1,017 s each on 32 vCPUs (AMD EPYC, Intel Xeon).", "LDA single point with optical matrix elements, in VASP, 6 runs (208 atoms): 200 to 846 s each on 32 vCPUs (AMD EPYC)."]}